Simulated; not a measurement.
{"formula": "Zr2Pt2Ge", "space_group": "P4/mbm", "property": "relaxed structure and formation energy", "method": {"name": "r²SCAN", "program": "our DFT code", "known_error": "On alloys and other crystals with few anions or none in our tests, it missed measured formation enthalpies by 0.05 eV per atom and volumes by 1.5% on average. Its competing phases and elements may have used any of our builds. Put on one zero, their energies agreed within 0.13 meV per atom in nine of ten, but about one magnetic run in fifty ended in another state."}, "notes": ["A learned potential took the relaxation's first steps, and DFT finished it. No distortion of lower symmetry was looked for, except any that an order of spins or orbitals brings, so the crystal may be unstable against one.", "The values with spin–orbit coupling rest on a further run, with no atom moved. All the others leave it out. In our tests on six compounds, our DFT code and VASP differed by 0.01 eV per atom on average in the coupling's effect on the formation energy.", "The hull is built from a list of measured and predicted phases of these elements, in the same method. Most of those were relaxed by a learned potential and then loosely by DFT, which in a few left the potential's cell as it was.", "In our tests the cohesive energies of 22 transition metals missed by 0.4 eV per atom on average, and a compound carries its elements' errors in proportion.", "The states at the Fermi level are averaged over about 0.1 eV.", "The formation energy is relative to ω-Zr (lower in r²SCAN than its usual form), fcc Pt and diamond Ge.", "Our list of phases has no other structure of this formula, so none was compared."], "structure": {"cell": {"a": 7.365, "c": 3.459}, "sites": [["Zr", "4g", 0.1714, 0.6714, 0], ["Pt", "4h", 0.3695, 0.8695, 0.5], ["Ge", "2b", 0, 0, 0.5]], "relaxed_in": "r²SCAN", "before_relaxation": {"source": "a guess, made by putting other elements into a known structure and scaling its cell", "space_group": "P4/mbm", "cell": {"a": 7.307, "c": 3.531}, "sites": [["Zr", "4g", 0.169, 0.669, 0], ["Pt", "4h", 0.374, 0.874, 0.5], ["Ge", "2b", 0, 0, 0.5]]}}, "values": {"formation_energy_eV_per_atom": -0.91, "energy_above_hull_meV_per_atom": 245, "cohesive_energy_eV_per_atom": 6.23, "band_gap_eV": 0.0, "states_at_fermi_level_per_eV_per_atom": 0.4, "unenhanced_sommerfeld_coefficient_mJ_per_K2_per_mol_of_atoms": 0.94, "density_g_per_cm3": 11.42, "volume_Å3_per_atom": 18.76, "magnetic_order": "none", "formation_energy_with_spin_orbit_eV_per_atom": -0.898, "band_gap_with_spin_orbit_eV": 0.0, "states_at_fermi_level_with_spin_orbit_per_eV_per_atom": 0.4, "dimensions_of_bonding": 3, "is_polar": false, "nearest_neighbours_Å": {"Zr–Pt": 2.69, "Pt–Ge": 2.89}, "neighbours": {"Zr": "6 Pt (2 at 2.69 and 4 at 2.83 Å), 4 Ge at 3.23 Å and 3 Zr (2 at 3.46 and 1 at 3.57 Å)", "Pt": "6 Zr (2 at 2.69 and 4 at 2.83 Å), 1 Pt at 2.72 Å and 2 Ge at 2.89 Å", "Ge": "4 Pt at 2.89 Å and 8 Zr at 3.23 Å"}, "shortest_distances_of_other_pairs_Å": {"Ge–Ge": 3.46}, "lowest_mixture_of_other_formulas": [{"formula": "ZrPtGe", "space_group": "F-43m", "share_of_atoms": 0.6, "formation_energy_eV_per_atom": -1.122, "structure_is_by_analogy": true}, {"formula": "ZrPt", "space_group": "Cmcm", "share_of_atoms": 0.4, "formation_energy_eV_per_atom": -1.207, "structure_is_from": "the Materials Project"}], "energy_above_that_mixture_meV_per_atom": 245}, "notes_on_the_results": {"notes": ["The ZrPtGe in the mixture lies 58 meV per atom below a measured form, which is in space group Pnma (COD 8103046).", "No lower state came from starting with parallel spins."]}, "run_times": {"relaxation_and_ground_state": ["The learned potential PET-MAD, first guess at the structure, which DFT may not use (10 atoms): 12 s on 4 vCPUs (AMD EPYC).", "Our DFT code, r²SCAN single point, 5 runs (10 atoms): from 7 s (160 k-points, light settings) to 14 s (63 k-points, spin-polarised) on 4 vCPUs (AMD EPYC), summing to 55 s.", "Our DFT code, r²SCAN relaxation (10 atoms, 192 k-points, 6 steps): 23 s on 4 vCPUs (AMD EPYC).", "Our DFT code, r²SCAN relaxation (10 atoms, 448 k-points, 5 steps): 13 s on 16 vCPUs (AMD EPYC).", "Our DFT code, r²SCAN single point with band energies (10 atoms, 224 k-points, bands at 138 k-points): 11 s on 16 vCPUs (AMD EPYC).", "Our DFT code, r²SCAN single point with density of states (10 atoms, 108 k-points, 864-point k-mesh for the density of states): 14 s on 4 vCPUs (AMD EPYC).", "Our DFT code, r²SCAN+SOC single point with density of states (10 atoms, 108 k-points, 864-point k-mesh for the density of states): 21 s on 16 vCPUs (AMD EPYC).", "Together these used 19 vCPU-minutes."]}}